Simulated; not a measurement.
{"formula": "CsCoPdF6", "space_group": "Imma", "property": "magnetic ground state among collinear orders", "method": {"name": "r²SCAN+U (U = 2.3 eV on Co)", "program": "dft", "known_error": "On oxides and halides with a U in our tests, it told rightly whether a magnet has a net moment or is an antiferromagnet in 158 of 184, missed measured ordered moments by 0.3 μB on average, and gave an order to 10 of 11 that really have none. Its competing phases and elements may have used any of our builds. Put on one zero, their energies agreed within 0.13 meV per atom in nine of ten, but about one magnetic run in fifty ended in another state."}, "notes": ["The moments are spins alone, and a site's is that within a sphere whose radius is about 0.4 of its atom's shortest bond."], "caution": "Some of these results are doubtful; see the notes after them.", "values": {"magnetic_order": "antiferromagnetic", "kind_of_order_is_decided_in_this_method": true, "net_moment_μB_per_formula_unit": 0.0, "site_moments_μB": {"Co": [2.61, -2.61], "Pd": [0.55, -0.55]}, "list_of_orders": [{"order": "the ground state's order (spins opposed in all of the Co–Co pairs at 3.64 Å and all at 6.49 Å)", "energy_meV_per_magnetic_atom": -48}, {"order": "spins opposed in all of the Co–Co pairs at 3.64 Å and none at 6.49 Å", "energy_meV_per_magnetic_atom": -47}, {"order": "parallel spins on Co with Pd opposed", "energy_meV_per_magnetic_atom": -47}, {"order": "spins opposed in none of the Co–Co pairs at 3.64 Å and all at 6.49 Å", "energy_meV_per_magnetic_atom": -46}, {"order": "parallel spins (no moment on Pd)", "energy_meV_per_magnetic_atom": 0}]}, "structure": {"cell": {"a": 7.303, "b": 7.87, "c": 10.303}, "sites": [["Cs", "4e", 0, 0.25, 0.6168], ["Co", "4c", 0.25, 0.25, 0.25], ["Pd", "4a", 0, 0, 0], ["F", "4e", 0, 0.25, 0.3193], ["F", "4e", 0, 0.25, 0.9177], ["F", "16j", 0.1977, 0.0577, 0.1227]], "relaxed_in": "r²SCAN+U (U = 2.3 eV on Co)", "starting_structure": "a calculated one from the Alexandria database"}, "ground_state": {"method": "r²SCAN+U", "program": "dft", "energy_above_hull_meV_per_atom": 18}, "notes_on_the_results": {"notes": ["By their coarse meshes of k-points, the list's energies can be several meV off.", "Spins are opposed in all of the Co–Co pairs at 3.65 Å and in half of the Co–Pd pairs at 3.72 Å. The spins form alternating (110) layers, 2.7 Å apart.", "This is the lowest state found from 12 collinear starts. The list's distances and energies, per Co or Pd atom, are from rougher runs with fewer k-points, on the structure relaxed from parallel spins. With the two compared states relaxed and with the full k-points, this state lies 1.1 meV per Co or Pd atom below the state whose large Co spins are parallel. The list leaves out further states, from −14.2 up. In the list, the state at 0 is a metal.", "The electrons with a U may settle in several states, and this is the lowest that a search found in this cell. A run that starts from free atoms' orbitals, with high parallel spins, ends instead in a metal. That lies 7 meV per atom above the lowest state that a search of the orbitals finds, with both on a starting guess that a learned potential had relaxed and DFT hadn't.", "The crystal has moments on Pd, which has no U, and in our tests on such compounds the gap in r²SCAN+U was typically a third of HSE06's."]}}